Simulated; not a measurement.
{"formula": "Dy2O3", "space_group": "C2/m", "property": "phonon spectrum", "method": {"name": "harmonic phonons by finite displacements in r²SCAN", "program": "Our DFT code for the forces and phonopy 4.13 for the interpolation, with our own scripts for the force constants and sums", "known_error": "In our tests of r²SCAN on insulators without moments, the highest optical frequency at Γ, without any longitudinal shift, was typically 1.3% from the measured one (91 crystals) and the entropy at 298 K 1.2% (62), with nine in ten within about 6 and 4%, but one soft polar mode was 30% too low."}, "notes": ["The force constants are from frozen waves at 14 distinct wavevectors, on a superlattice that is at least 13 Å across.", "The LO–TO splitting is from Born charges and ε∞ found by perturbation theory in our DFT code with r²SCAN.", "The optical frequencies at Γ are without the shift of the longitudinal modes.", "The sums over the modes are given whether or not the crystal survives to each temperature, and leave out anharmonicity and thermal expansion.", "The sums also lack the part of the 4f electrons that are held in the core.", "An instability between the calculated wavevectors could be missed, as could a weak one to a uniform strain.", "The Debye temperature is that of a Debye spectrum with the same mean frequency, and can lie far from the usual one, which rests on the sound waves.", "The dispersion's lines are in the reciprocal axes of the conventional cell, and run from Γ up to the wave that doubles the primitive cell. A point with * is interpolated, which is least sure for the lowest branches, and can make a real mode imaginary. At ζ = 0 the longitudinal modes have their shift for that direction.", "Wavevectors q are in the reciprocal axes of the conventional cell.", "Our tests of these vibrations against measurement had no crystal with a partly filled 4f shell in the core.", "The remaining notes are on the crystal's structure and ground state.", "Dy is calculated as trivalent, with its 4f electrons held in the core, so their moment and levels are left out. Its PAW file is pslibrary's, regenerated with an added f projector that was set by agreement with VASP.", "The gap in r²SCAN is usually too narrow, but the 4f levels that are left out, above all Pr's and Tb's, can really lie inside a wide gap, and make the real one narrower still."], "caution": "The crystal's structure or ground state is in some doubt; see the notes after the results.", "values": {"has_imaginary_modes": false, "highest_frequency_cm-1": 633, "optical_frequencies_at_gamma_cm-1": [69, 73, 74, 88, 100, 100, 106, 112, 119, 126, 136, 162, 178, 178, 216, 223, 254, 257, 272, 279, 289, 300, 309, 313, 371, 380, 397, 408, 416, 427, 437, 439, 452, 453, 470, 477, 510, 539, 571, 600, 605, 622], "highest_longitudinal_frequency_at_gamma_cm-1": 632, "frequencies_at_zone_boundary_cm-1": {"q = (0, 0, 1/2)": [39, 42, 51, 59, 84, 93, 98, 101, 105, 108, 112, 116, 119, 137, 142, 151, 175, 219, 246, 256, 263, 271, 296, 297, 324, 326, 365, 370, 386, 399, 411, 413, 443, 447, 448, 452, 468, 471, 488, 515, 572, 593, 612, 618, 625], "q = (1/2, 1/2, 1/2)": [50, 75, 90, 91, 96, 106, 116, 118, 137, 142, 152, 156, 172, 183, 185, 209, 211, 219, 234, 244, 250, 284, 301, 309, 330, 334, 347, 353, 390, 395, 401, 406, 422, 425, 439, 441, 485, 492, 494, 541, 542, 551, 561, 590, 598], "q = (1/2, 1/2, 0)": [53, 71, 82, 101, 105, 106, 110, 122, 131, 132, 147, 150, 178, 187, 195, 201, 206, 224, 227, 241, 248, 284, 307, 316, 322, 331, 352, 364, 389, 394, 395, 411, 414, 433, 439, 447, 483, 487, 490, 533, 535, 561, 561, 588, 603], "q = (1, 0, 0)": [55, 67, 67, 69, 75, 81, 82, 96, 99, 100, 110, 121, 123, 128, 176, 178, 200, 202, 242, 245, 262, 287, 291, 300, 300, 327, 339, 366, 370, 397, 416, 424, 434, 444, 448, 449, 459, 490, 493, 536, 567, 579, 604, 619, 630], "q = (1, 0, 1/2)": [61, 66, 67, 75, 76, 78, 78, 86, 107, 111, 113, 114, 127, 142, 155, 163, 198, 198, 218, 256, 263, 275, 309, 309, 319, 346, 351, 369, 387, 398, 417, 418, 438, 441, 449, 450, 457, 459, 517, 529, 551, 580, 606, 613, 633]}, "dispersion_cm-1": {"(ζ, 0, 0)": {"ζ = 0": [0, 0, 0, 69, 73, 82, 88, 100, 101, 107, 112, 119, 126, 142, 162, 178, 192, 223, 232, 257, 272, 279, 288, 296, 302, 309, 313, 371, 397, 408, 416, 423, 437, 439, 452, 453, 461, 470, 510, 537, 552, 600, 605, 617, 622], "ζ = 1/2": [33, 39, 59, 69, 77, 77, 90, 91, 100, 102, 114, 115, 120, 148, 168, 178, 190, 217, 234, 259, 260, 284, 290, 301, 303, 313, 321, 369, 389, 402, 416, 425, 436, 442, 449, 451, 457, 483, 501, 537, 558, 591, 605, 618, 626], "ζ = 1": [55, 67, 67, 69, 75, 81, 82, 96, 99, 100, 110, 121, 123, 128, 176, 178, 200, 202, 242, 245, 262, 287, 291, 300, 300, 327, 339, 366, 370, 397, 416, 424, 434, 444, 448, 449, 459, 490, 493, 536, 567, 579, 604, 619, 630]}, "(0, ζ, 0)": {"ζ = 0": [0, 0, 0, 69, 74, 76, 88, 100, 101, 106, 112, 119, 126, 136, 162, 178, 178, 216, 223, 254, 272, 279, 289, 298, 300, 313, 360, 380, 391, 397, 408, 427, 437, 438, 439, 452, 470, 477, 510, 539, 571, 597, 600, 605, 622], "ζ = 1/2": [53, 73, 88, 99, 101, 104, 109, 125, 126, 140, 141, 151, 177, 191, 193, 200, 211, 216, 229, 242, 250, 286, 303, 316, 320, 333, 350, 363, 389, 394, 403, 408, 411, 428, 438, 454, 485, 489, 494, 515, 551, 557, 561, 588, 603], "ζ = 1": [55, 67, 67, 69, 75, 81, 82, 96, 99, 100, 110, 121, 123, 128, 176, 178, 200, 202, 242, 245, 262, 287, 291, 300, 300, 327, 339, 366, 370, 397, 416, 424, 434, 444, 448, 449, 459, 490, 493, 536, 567, 579, 604, 619, 630]}, "(0, 0, ζ)": {"ζ = 0": [0, 0, 0, 69, 73, 81, 88, 100, 101, 107, 112, 119, 126, 143, 162, 178, 178, 223, 223, 257, 257, 272, 279, 300, 309, 313, 371, 372, 397, 408, 416, 419, 437, 439, 452, 453, 463, 470, 504, 510, 570, 593, 605, 622, 627], "ζ = 1/4*": [20, 29, 57, 58, 74, 80, 94, 99, 100, 102, 117, 117, 130, 141, 156, 161, 176, 218, 239, 257, 261, 271, 285, 300, 313, 322, 367, 370, 398, 404, 410, 414, 441, 444, 451, 452, 465, 470, 496, 513, 572, 592, 609, 621, 626], "ζ = 1/2": [39, 42, 51, 59, 84, 93, 98, 101, 105, 108, 112, 116, 119, 137, 142, 151, 175, 219, 246, 256, 263, 271, 296, 297, 324, 326, 365, 370, 386, 399, 411, 413, 443, 447, 448, 452, 468, 471, 488, 515, 572, 593, 612, 618, 625]}}, "density_of_states": {"bin_width_cm-1": 40, "percent_of_modes": [0, 6, 14, 9, 8, 5, 5, 8, 6, 6, 8, 6, 5, 4, 6, 4]}, "mean_frequency_cm-1": 300, "mean_frequency_by_element_cm-1": {"Dy": 143, "O": 405}, "debye_temperature_of_the_mean_frequency_K": 576, "widest_gap_cm-1": 0, "zero_point_energy_meV_per_atom": 55.9, "vibrational_free_energy_meV_per_atom": {"50 K": 56, "100 K": 53, "200 K": 41, "298 K": 21, "600 K": -78, "1000 K": -267}, "vibrational_entropy_J_per_K_mol_atoms": {"50 K": 2.1, "100 K": 6.7, "200 K": 15.9, "298 K": 23.3, "600 K": 38.9, "1000 K": 51.2}, "isochoric_heat_capacity_J_per_K_mol_atoms": {"50 K": 4.2, "100 K": 9.6, "200 K": 16.9, "298 K": 20.4, "600 K": 23.6, "1000 K": 24.4}, "isochoric_specific_heat_at_298_K_J_per_g_K": 0.273, "mean_on_site_force_constant_N_per_m": {"Dy": 255, "O": 170}, "rms_displacement_along_one_axis_at_298_K_Å": {"Dy": 0.067, "O": 0.082}, "rms_displacement_along_one_axis_at_0_K_Å": {"Dy": 0.03, "O": 0.056}, "rms_displacement_by_axis_at_298_K_Å": {"Dy": {"a": 0.072, "b": 0.062, "c": 0.069}, "O": {"a": 0.089, "b": 0.077, "c": 0.081}}}, "measured": ["Measured on Dy2O3 (Mn2O3 type, Ia-3): Debye temperature 377.9 K (polycrystal, 298 K, from elastic constants).", "Measured on Dy2O3 (Ia-3): heat capacity 116.3 J/(mol K) (298.15 K, evaluated compilation).", "Measured on Dy2O3 (Ia-3): heat capacity 116.3 J/(mol K) (298 K).", "Measured on Dy2O3 (Ia-3): highest zone-centre phonon 589 cm⁻¹ (powder, Raman).", "Measured on Dy2O3 (Ia-3): standard entropy 149.8 J/(mol K) (298.15 K, evaluated compilation).", "Measured on Dy2O3 (C-type, Ia-3): standard entropy 29.96 J/(K·mol of atoms) (298.15 K).", "Measured on Dy2O3 (C-type, Ia-3): standard entropy 149.8 J/(mol K) (298.15 K)."], "structure": {"cell": {"a": 13.91, "b": 3.486, "c": 8.596, "beta": 100.07}, "sites": [["Dy", "4i", 0.135, 0, 0.487], ["Dy", "4i", 0.1907, 0, 0.1373], ["Dy", "4i", 0.4669, 0, 0.1869], ["O", "2a", 0, 0, 0], ["O", "4i", 0.0287, 0, 0.6564], ["O", "4i", 0.2941, 0, 0.3764], ["O", "4i", 0.3251, 0, 0.0299], ["O", "4i", 0.3721, 0, 0.7175]], "relaxed_in": "r²SCAN", "starting_structure": "a calculated one from the Open Quantum Materials Database"}, "ground_state": {"method": "r²SCAN", "program": "our DFT code", "energy_above_hull_meV_per_atom": 27, "magnetic_order_without_4f_moments": "none"}, "notes_on_the_results": {"notes": ["The zone's boundary is listed only where a wave doubles the cell. The softest mode there has 92% of its kinetic energy on Dy, and moves the atoms mostly along b. Dy moves furthest.", "The spectrum has no gap wider than 6 cm⁻¹.", "The remaining notes are on the crystal's structure and ground state.", "The crystal lies 27 meV per atom above another structure of this formula, one from the Materials Project in space group Ia-3."]}, "run_times": {"this_property": ["Our DFT code, r²SCAN single point, 35 runs (15 atoms, 96 k-points): 21 to 36 s each on 4 vCPUs (AMD EPYC), summing to 15 min.", "Our DFT code, r²SCAN single point, 244 runs: from 15 s (30 atoms, 48 k-points) to 61 s (60 atoms, 24 k-points) on 16 vCPUs (AMD EPYC), summing to 2.2 h.", "Our DFT code, r²SCAN DFPT permittivity and Born charges with their ground state (15 atoms, 60 k-points, 80-point k-mesh for the field's response in a reduced basis, 192-point k-mesh for the sum of the electric susceptibility): 1.7 min on 16 vCPUs (AMD EPYC).", "phonopy, phonon spectrum and thermal properties from given force constants (15 atoms): 24 s on 4 vCPUs (Intel Xeon).", "phonopy, phonon density of states from given force constants (15 atoms): 10 s on 4 vCPUs (Intel Xeon).", "phonopy, phonon dispersion from given force constants (15 atoms): 2 s on 4 vCPUs (Intel Xeon).", "Together these used 36 vCPU-hours."]}}